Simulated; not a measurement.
{"formula": "BiPdO3", "space_group": "P2_1/m", "property": "Bader charges", "method": {"name": "r²SCAN, with Bader's analysis of the density", "program": "our DFT code", "known_error": "In our tests on over 100 crystals, our DFT code's and VASP's mean charges of an element differed by 0.01 e in the median, and by about 0.3 e at most, in perchlorates, where our DFT code's match a calculation with all the electrons."}, "notes": ["Sites are numbered by element in the order of the structure's list, and are given only where an element's atoms differ by 0.05 e or more.", "A Bader charge is not an oxidation state: in a salt it's usually smaller, and in an alloy it also counts how the atoms share the space.", "Our own script averages the atoms' charges, and gives any maximum of the density on a bond between two like atoms of a non-metal or metalloid to those atoms.", "The values leave out spin–orbit coupling."], "caution": "The crystal's structure or ground state is in some doubt; see the notes after the results.", "structure": {"cell": {"a": 5.793, "b": 7.367, "c": 6.284, "beta": 105.39}, "sites": [["Bi", "2e", 0.0036, 0.25, 0.5477], ["Bi", "2e", 0.539, 0.25, 0.0552], ["Pd", "2a", 0, 0, 0], ["Pd", "2d", 0.5, 0, 0.5], ["O", "2e", 0.1091, 0.25, 0.9529], ["O", "2e", 0.3515, 0.25, 0.4987], ["O", "4f", 0.1235, 0.5503, 0.7357], ["O", "4f", 0.3488, 0.5362, 0.1709]], "relaxed_in": "r²SCAN", "starting_structure": "a calculated one from the Alexandria database"}, "values": {"mean_charges_e": {"Bi": 1.95, "Pd": 1.18, "O": -1.05}, "charges_of_unlike_sites_e": {"Pd1": 1.45, "Pd2": 0.91, "O1": -0.98, "O2": -1.05, "O3": -1.11, "O4": -1.01}, "mean_basin_volumes_Å3": {"Bi": 17.1, "Pd": 13.1, "O": 11.5}}, "ground_state": {"method": "r²SCAN", "program": "our DFT code", "energy_above_hull_meV_per_atom": 49, "magnetic_order": "none"}, "notes_on_the_results": {"notes": ["The remaining notes are on the crystal's structure and ground state.", "Only estimates put some other structures of this formula higher, so one may still be lower. They rest partly on stored DFT results in our DFT code's r²SCAN+rVV10, shifted by a fit to the scale of our DFT code's r²SCAN, and partly on a structure that a learned potential relaxed, and DFT didn't.", "In our tests on compounds of Rh, Ir, Pd, Pt or Au with oxygen or a halogen, so narrow a gap in r²SCAN was typically 45 to 65% narrower than HSE06's, which may itself be too wide."]}, "run_times": {"this_property": ["Our DFT code, r²SCAN single point with Bader charges (20 atoms, 150 k-points): 16 s on 16 vCPUs (AMD EPYC)."]}}